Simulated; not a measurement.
{"material": "amorphous SiO₂/largely crystalline HfO₂ with an oxide layer of Po, at 10.9×10¹⁴ cations/cm²", "family": "thinner and thicker dipole layers between amorphous silica and largely crystalline hafnia", "design": {"dopant": "Po", "codopant": null, "share": 50, "cations": 12}, "added_cations_1e14_per_cm2": {"Po": 10.88}, "method": "Learned potentials made this structure. NEP89 quenched the two films, and PET-MAD relaxed them, and then, with every mass set to 25 u, melted the middle of the stack at 5000 K, held it at 3200 K for 4.5 ps, cooled it to 1400 K in 9 ps and then to 100 K, and relaxed it. r²SCAN at 500 eV (PAW, Γ point, dipole correction) then relaxed it for up to 12 steps, towards 0.12 eV/Å. Atoms tagged 0 stayed where the potentials put them, and those tagged 2 moved as one body. The undoped stacks' and crystalline oxides' values were calculated beforehand in the DFT code, with the same PAW files. A threshold shift is the vacuum step of a blank, which is the same stack with a layer of HfO₂, less this stack's. The blank's layer has as many cations as this one. What HSE06 adds to the blank is taken from a blank with eight. No cell was tested for whether bonds still join the silica to the hafnia.", "check_against_measurements": "At this dose the method failed its check. With La, Al and Y, mean shifts from the blank were 0.37 V off, where predicting no shift gives 0.29, though the three came out in the measured order. From the stack with no layer, which wasn't the check's zero, they were 0.20 V off. The measured values were interpolated or scaled from other doses, and the other elements and quantities are unchecked at this one. No measured shift was compared for Po.", "limits": "There is no silicon channel, gate metal or fixed charge, and the layer was put at the interface by hand. The potentials have no explicit long-range electrostatics. PET-MAD's energies favour large dipoles more than r²SCAN's do, so it probably exaggerates differences between layers. The slab's free faces can set its gap. The melt's height is fixed by an assumed volume for each oxide, which the added thickness mostly repeats.", "note": "This is one small glass. Its step scatters from glass to glass by 0.6 to 1.2 V, depending on the layer, so only the mean of many is a prediction. A state's shares are as the DFT code divides it among the atoms, and another division would give other shares.", "zero_of_the_shifts": "The blank only adds HfO₂ to HfO₂, which should shift nothing, yet its vacuum step lies 0.41 ± 0.05 V from that of the stack with no layer, for an unknown cause. So the zero of these shifts is unsure by about that much, and those from the blank were mostly more negative than the measured ones.", "threshold_shift_of_all_cells_V": {"mean": -0.994, "standard_error": 0.062, "cells": 125, "mean_from_the_stack_with_no_layer": -0.578}, "r2SCAN": {"vacuum_step_hafnia_less_silica_eV": -1.324, "slab_gap_eV": 1.138, "highest_filled_state_shares": {"O": 0.47, "Si": 0.02, "Hf": 0.0, "Po": 0.5}, "lowest_empty_state_shares": {"O": 0.47, "Si": 0.03, "Hf": 0.01, "Po": 0.48}, "threshold_shift_V": -0.432, "largest_force_left_eV_per_angstrom": 0.225, "dopants": {"Po": {"effective_coordination_number": 4.09, "oxygen_bond_angstrom": 2.139, "share_of_its_oxygens_on_Si": 0.53, "share_of_its_oxygens_on_Hf": 0.44}}, "Si_O_Si_bridges": 34, "oxygens_on_one_Si": 30, "O_O_bonds": 1}, "structure_from_the_learned_potentials": {"cell_angstrom": [10.5, 10.5, 31.0], "elements": "O O O O O O O O O Si O O Si Si O Si Si Si O O O O O O O Si O O O O O Si O O O O O O O O O O Si Si Si O Si O O O Si O O O Si Si O O Si Si Si O Si O Si Si O O Si O Si Si O Hf O O Hf Hf Hf O O Hf Hf O O O O Hf O O O O Hf Hf Hf Hf Hf O O O O Hf Hf O O O Hf O Hf O O O Hf Hf O O Hf O O Hf O Hf O O O Hf Hf O O O O O O Hf O O O O O O O O O O O Po Po O Po O O O O Po O Po O O Po O Po O O O O Po O Po Po O O O O O O O O Po O Po", "tags": "011011101101010001010010001001110010000111001101111111010001000001001111211122121221111211221111112221122222122211212222221212211111221222121111111111111111111111111111111111111111", "positions_angstrom": [[2.528, 2.356, 7.7], [2.6, 8.148, 10.874], [6.07, 9.307, 11.371], [9.384, 2.866, 5.427], [10.144, 8.142, 14.256], [9.727, 6.795, 16.722], [5.234, 3.143, 13.472], [5.701, 1.542, 8.085], [1.745, 5.799, 10.144], [1.627, 7.402, 9.856], [9.777, 0.232, 5.697], [0.106, 7.979, 9.926], [1.121, 2.605, 8.474], [7.799, 8.718, 11.358], [4.651, 5.591, 5.157], [5.046, 5.304, 8.312], [5.757, 1.38, 6.472], [10.017, 9.475, 9.648], [10.267, 6.33, 7.513], [9.252, 2.834, 11.8], [6.161, 8.542, 7.815], [0.676, 4.146, 8.317], [5.658, 2.303, 15.812], [8.3, 8.687, 6.145], [2.06, 7.514, 8.298], [2.782, 2.344, 6.081], [3.691, 8.207, 13.316], [6.246, 7.569, 5.372], [6.214, 5.723, 7.28], [8.81, 9.795, 10.654], [0.774, 10.484, 9.977], [8.295, 3.69, 10.711], [2.756, 3.814, 5.393], [6.211, 10.37, 5.998], [7.662, 2.637, 9.639], [10.495, 1.789, 7.633], [9.468, 9.701, 8.151], [2.093, 6.323, 5.988], [4.251, 1.66, 5.859], [5.198, 9.113, 10.196], [1.416, 2.518, 10.082], [7.345, 7.718, 10.065], [6.706, 8.83, 6.318], [8.045, 3.649, 6.014], [2.842, 8.992, 12.23], [0.066, 4.422, 18.544], [3.29, 5.213, 5.976], [10.221, 0.959, 13.555], [7.65, 1.75, 13.688], [4.993, 6.593, 9.309], [8.844, 8.19, 16.816], [5.478, 3.993, 9.138], [7.637, 9.607, 12.867], [7.18, 4.475, 11.575], [1.117, 7.121, 7.027], [9.152, 2.181, 13.349], [1.428, 1.684, 5.433], [7.371, 4.934, 5.185], [9.78, 4.975, 8.279], [9.717, 7.025, 13.217], [6.162, 5.963, 5.674], [6.855, 2.518, 6.037], [9.676, 9.382, 6.581], [8.59, 4.231, 7.454], [10.389, 1.69, 6.001], [5.952, 7.94, 9.291], [3.717, 4.89, 7.506], [0.492, 8.458, 6.335], [3.231, 9.806, 20.522], [9.257, 4.785, 9.88], [6.046, 2.457, 9.383], [5.564, 3.684, 15.023], [3.422, 9.226, 25.843], [0.372, 9.849, 14.788], [3.332, 0.273, 22.132], [9.689, 3.304, 14.391], [1.673, 2.825, 25.412], [1.674, 8.074, 25.41], [5.218, 2.112, 17.735], [6.925, 6.785, 25.779], [3.239, 2.033, 17.619], [3.422, 5.41, 24.312], [5.174, 8.073, 25.411], [4.754, 10.446, 20.273], [8.662, 7.518, 12.114], [10.401, 5.722, 22.258], [5.768, 4.266, 17.742], [10.427, 0.16, 24.312], [1.623, 5.697, 20.372], [2.97, 4.751, 18.385], [10.421, 3.976, 25.836], [5.172, 9.54, 24.023], [1.602, 1.706, 21.784], [5.272, 6.843, 21.662], [3.343, 4.321, 20.558], [8.653, 7.013, 21.616], [5.145, 1.558, 21.664], [5.68, 9.817, 14.615], [10.424, 6.786, 25.779], [3.425, 1.536, 25.785], [1.674, 4.289, 24.021], [1.591, 2.996, 17.932], [4.645, 5.859, 17.878], [8.676, 9.544, 24.019], [1.676, 1.563, 23.831], [8.677, 6.815, 23.825], [8.673, 2.823, 25.405], [10.424, 9.228, 25.836], [8.747, 1.498, 21.692], [6.921, 3.974, 25.832], [5.17, 1.561, 23.825], [6.925, 1.534, 25.776], [10.381, 4.382, 20.629], [1.54, 7.114, 21.757], [5.173, 6.812, 23.827], [1.959, 9.699, 15.837], [5.172, 2.824, 25.406], [8.673, 4.293, 24.017], [8.679, 1.564, 23.823], [10.423, 5.409, 24.31], [1.676, 6.811, 23.827], [6.924, 0.158, 24.31], [10.398, 8.07, 21.215], [3.424, 3.977, 25.838], [6.935, 0.425, 22.169], [6.922, 5.41, 24.31], [3.424, 0.159, 24.316], [8.934, 2.977, 20.203], [9.073, 0.241, 20.03], [2.787, 4.517, 12.634], [3.39, 2.845, 21.981], [1.755, 0.181, 20.336], [1.676, 9.538, 24.019], [8.675, 8.076, 25.407], [6.95, 1.983, 18.816], [3.423, 6.784, 25.782], [10.424, 1.535, 25.782], [5.171, 4.291, 24.016], [3.499, 5.692, 22.169], [6.924, 9.226, 25.836], [8.399, 8.45, 18.357], [8.828, 5.687, 20.242], [3.04, 6.984, 16.975], [10.44, 0.439, 22.273], [4.836, 2.924, 19.946], [1.047, 4.654, 11.638], [1.449, 0.94, 11.636], [4.313, 4.626, 15.555], [0.125, 10.151, 18.931], [5.4, 2.13, 10.834], [5.469, 0.044, 17.628], [6.94, 4.559, 15.051], [4.837, 5.785, 19.962], [1.096, 6.099, 17.801], [1.684, 3.04, 20.032], [3.45, 6.194, 14.387], [8.88, 5.873, 14.009], [0.605, 6.417, 12.617], [6.4, 7.907, 14.232], [1.374, 9.551, 12.812], [8.902, 4.728, 15.653], [9.671, 9.545, 16.419], [3.35, 0.009, 11.734], [5.1, 5.919, 13.151], [0.393, 1.397, 17.951], [6.583, 9.435, 19.14], [3.226, 8.292, 21.249], [7.029, 3.745, 19.828], [5.089, 4.269, 11.777], [4.97, 7.192, 15.541], [2.879, 9.216, 18.856], [5.383, 7.921, 18.295], [7.527, 7.904, 15.93], [6.857, 5.782, 22.196], [6.828, 8.008, 20.952], [6.846, 2.805, 21.66], [10.494, 2.926, 22.043], [6.097, 0.562, 12.987], [1.181, 4.65, 16.357], [3.766, 9.103, 17.009]]}, "structure_after_r2SCAN": {"cell_angstrom": [10.5, 10.5, 31.0], "elements": "O O O O O O O O O Si O O Si Si O Si Si Si O O O O O O O Si O O O O O Si O O O O O O O O O O Si Si Si O Si O O O Si O O O Si Si O O Si Si Si O Si O Si Si O O Si O Si Si O Hf O O Hf Hf Hf O O Hf Hf O O O O Hf O O O O Hf Hf Hf Hf Hf O O O O Hf Hf O O O Hf O Hf O O O Hf Hf O O Hf O O Hf O Hf O O O Hf Hf O O O O O O Hf O O O O O O O O O O O Po Po O Po O O O O Po O Po O O Po O Po O O O O Po O Po Po O O O O O O O O Po O Po", "tags": "011011101101010001010010001001110010000111001101111111010001000001001111211122121221111211221111112221122222122211212222221212211111221222121111111111111111111111111111111111111111", "positions_angstrom": [[2.528, 2.356, 7.7], [2.462, 8.273, 10.928], [5.983, 9.494, 11.236], [9.384, 2.866, 5.427], [9.951, 8.105, 14.458], [9.104, 6.913, 16.82], [5.012, 3.235, 13.425], [5.701, 1.542, 8.085], [1.747, 5.852, 10.23], [1.59, 7.431, 9.872], [9.777, 0.232, 5.697], [0.07, 8.004, 9.91], [1.121, 2.605, 8.474], [7.829, 8.843, 11.366], [4.651, 5.591, 5.157], [5.046, 5.304, 8.312], [5.757, 1.38, 6.472], [10.123, 9.572, 9.627], [10.267, 6.33, 7.513], [9.194, 2.938, 11.806], [6.161, 8.542, 7.815], [0.676, 4.146, 8.317], [5.138, 2.419, 15.813], [8.3, 8.687, 6.145], [2.06, 7.514, 8.298], [2.782, 2.344, 6.081], [3.712, 8.291, 13.192], [6.246, 7.569, 5.372], [6.214, 5.723, 7.28], [8.88, 9.864, 10.656], [0.881, 10.536, 9.77], [8.228, 3.76, 10.696], [2.756, 3.814, 5.393], [6.211, 10.37, 5.998], [7.612, 2.651, 9.672], [10.495, 1.789, 7.633], [9.468, 9.701, 8.151], [2.093, 6.323, 5.988], [4.251, 1.66, 5.859], [5.108, 9.176, 10.118], [1.347, 2.587, 10.078], [7.286, 7.804, 10.146], [6.706, 8.83, 6.318], [8.045, 3.649, 6.014], [2.681, 9.146, 12.27], [-0.534, 4.672, 18.35], [3.29, 5.213, 5.976], [9.959, 1.043, 13.644], [7.396, 1.899, 13.496], [5.014, 6.594, 9.322], [8.387, 8.385, 16.789], [5.455, 3.996, 9.137], [7.472, 9.735, 12.815], [7.096, 4.539, 11.554], [1.117, 7.121, 7.027], [8.938, 2.275, 13.34], [1.428, 1.684, 5.433], [7.371, 4.934, 5.185], [9.78, 4.975, 8.279], [9.554, 7.022, 13.349], [6.162, 5.963, 5.674], [6.855, 2.518, 6.037], [9.676, 9.382, 6.581], [8.59, 4.231, 7.454], [10.389, 1.69, 6.001], [5.929, 7.977, 9.301], [3.717, 4.89, 7.506], [0.492, 8.458, 6.335], [2.591, 10.066, 20.335], [9.182, 4.82, 9.843], [6.006, 2.46, 9.388], [5.193, 3.785, 14.995], [2.717, 9.492, 25.641], [0.133, 9.917, 14.702], [2.667, 0.545, 21.946], [9.388, 3.404, 14.415], [0.968, 3.091, 25.211], [0.968, 8.34, 25.208], [4.586, 2.3, 17.702], [6.22, 7.051, 25.577], [2.612, 2.203, 17.533], [2.717, 5.676, 24.11], [4.468, 8.339, 25.209], [4.123, 10.695, 20.111], [8.663, 7.654, 12.174], [9.716, 5.98, 22.044], [5.184, 4.448, 17.695], [9.721, 0.426, 24.11], [0.947, 5.994, 20.141], [2.385, 4.968, 18.211], [9.716, 4.242, 25.634], [4.466, 9.806, 23.821], [0.928, 1.963, 21.581], [4.575, 7.116, 21.475], [2.664, 4.58, 20.389], [7.99, 7.254, 21.426], [4.474, 1.821, 21.475], [5.349, 10.039, 14.462], [9.719, 7.052, 25.577], [2.719, 1.802, 25.583], [0.968, 4.555, 23.819], [0.985, 3.204, 17.752], [4.141, 6.108, 17.675], [7.97, 9.81, 23.817], [0.97, 1.829, 23.629], [7.971, 7.081, 23.623], [7.968, 3.089, 25.204], [9.719, 9.493, 25.635], [8.051, 1.739, 21.467], [6.215, 4.24, 25.63], [4.464, 1.827, 23.623], [6.219, 1.8, 25.574], [9.696, 4.629, 20.413], [0.857, 7.382, 21.565], [4.468, 7.078, 23.625], [1.586, 10.139, 15.965], [4.466, 3.09, 25.204], [7.967, 4.558, 23.816], [7.973, 1.83, 23.621], [9.717, 5.675, 24.109], [0.97, 7.077, 23.626], [6.218, 0.424, 24.108], [9.715, 8.323, 21.01], [2.718, 4.243, 25.636], [6.257, 0.669, 21.941], [6.217, 5.675, 24.109], [2.718, 0.425, 24.114], [8.228, 3.265, 20.017], [8.39, 0.526, 19.782], [2.799, 4.887, 12.555], [2.68, 3.133, 21.835], [1.14, 0.456, 20.119], [0.971, 9.804, 23.817], [7.969, 8.342, 25.205], [6.191, 2.126, 18.943], [2.718, 7.05, 25.581], [9.718, 1.801, 25.58], [4.465, 4.556, 23.814], [2.793, 5.98, 21.971], [6.218, 9.491, 25.634], [7.852, 8.748, 18.298], [8.13, 5.939, 20.037], [2.536, 7.163, 16.804], [9.741, 0.7, 22.052], [4.116, 3.189, 19.821], [0.969, 4.592, 11.676], [1.299, 1.239, 11.714], [3.916, 4.761, 15.409], [-0.529, 10.407, 18.736], [5.329, 2.142, 10.818], [4.839, 0.241, 17.518], [6.59, 4.582, 15.168], [4.192, 6.016, 19.802], [0.616, 6.285, 17.642], [1.026, 3.301, 19.85], [3.207, 6.326, 14.174], [8.475, 6.015, 14.079], [0.409, 6.208, 12.955], [6.014, 8.132, 14.149], [1.323, 9.445, 13.13], [8.569, 4.8, 15.64], [9.416, 9.637, 16.493], [3.177, 0.182, 11.91], [5.033, 6.002, 13.136], [-0.284, 1.672, 17.795], [6.027, 9.66, 19.049], [2.552, 8.564, 21.099], [6.31, 4.02, 19.767], [5.008, 4.404, 11.782], [4.676, 7.297, 15.496], [2.336, 9.413, 18.702], [4.903, 8.084, 18.204], [7.132, 8.354, 15.813], [6.156, 6.048, 21.988], [6.167, 8.295, 20.801], [6.136, 3.109, 21.596], [9.83, 3.195, 21.834], [5.871, 0.682, 12.78], [0.613, 4.834, 16.176], [3.28, 9.323, 16.885]]}, "run_times": ["melt and quench of 2 cells with the learned potential PET-MAD, 64 runs (180 atoms): 2,282 to 5,614 s each on 4 vCPUs (AMD EPYC, Intel Xeon).", "r²SCAN relaxation, 125 runs (180 atoms): 620 to 2,383 s each on 16 vCPUs (AMD EPYC, Intel Xeon).", "HSE06 single point, 4 runs (180 atoms): 995 to 1,113 s each on 16 vCPUs (AMD EPYC)."]}